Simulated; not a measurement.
{"formula": "Ba2CuS3", "space_group": "Immm", "property": "plasma frequency and Fermi velocity", "method": {"name": "r²SCAN+rVV10", "program": "The DFT code and BoltzTraP2 26.3.1", "known_error": "In our tests on 28 metals, its plasma frequencies missed the measured ones by 13% in the median and were mostly too high, most of all in the magnets Fe and FeSn, at 1.7 and 2.6 times the measured."}, "notes": ["BoltzTraP2 interpolated the bands from 554 irreducible k-points. The sums over the Fermi surface are at 300 K, without spin–orbit coupling. The plasma frequency is Drude's, unscreened. All electrons are taken to have one mean free path λ, which isn't calculated. Correlations that make electrons heavier are left out."], "caution": "Some of these results are doubtful; see the notes after them.", "values": {"plasma_frequency_eV": 2.32, "rms_fermi_velocity_1e5_m_per_s": 7.01, "resistivity_times_mean_free_path_1e-16_ohm_m2": 63.7, "lowest_plasma_frequency_eV": 0.26, "highest_plasma_frequency_eV": 4.0, "resistivity_times_mean_free_path_along_best_axis_1e-16_ohm_m2": 21.5, "resistivity_times_mean_free_path_along_worst_axis_1e-16_ohm_m2": null}, "structure": {"cell": {"a": 4.329, "b": 4.799, "c": 15.301}, "sites": [["Ba", "4i", 0, 0, 0.3547], ["Cu", "2a", 0, 0, 0], ["S", "2d", 0.5, 0, 0.5], ["S", "4i", 0, 0, 0.1494]], "relaxed_in": "r²SCAN+rVV10", "starting_structure": "a calculated one from the Open Quantum Materials Database"}, "ground_state": {"method": "r²SCAN+rVV10", "program": "dft", "energy_above_hull_meV_per_atom": 49, "magnetic_order": "none"}, "notes_on_the_results": {"notes": ["The plasma frequency is 4.00 eV along b, 0.37 along c and 0.26 along a, with a root mean square of 2.32. On their own k-mesh, these sums have 0.11 states per eV and atom at the Fermi level.", "The resistivity times λ is 21.5 × 10⁻¹⁶ Ω m² along b, 2500 along c and 4800 along a, with a harmonic mean of 63.7. A product of over 999 isn't given as a value, since it is only rough, and the k-mesh's noise can make it far too low.", "Its free electrons move almost only along one direction. Such a metal often opens a gap by a Peierls distortion, which needs a larger cell or less symmetry than the relaxation allows."]}, "run_times": {"this_property": ["r²SCAN+rVV10 single point with band energies (6 atoms, 288 k-points, bands at 93 k-points): 15 s on 4 vCPUs (AMD EPYC).", "r²SCAN+rVV10 single point with band energies, 4 runs (6 atoms, 288 k-points): from 6 s to 11 s (both of those: bands at 320 k-points) on 16 vCPUs (AMD EPYC), summing to 36 s.", "BoltzTraP2, band interpolation and Boltzmann transport, 3 runs (6 atoms, 1 band): from 2 s (93 irreducible k-points) to 3 s (554 irreducible k-points) on 4 vCPUs (AMD EPYC), summing to 7 s.", "Together these used 11 vCPU-minutes."]}}